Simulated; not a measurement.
{"formula": "MnNb3(PO4)6", "space_group": "P1", "property": "relaxed structure and formation energy", "method": {"name": "r²SCAN+U (U = 1.7 eV on Mn)", "program": "dft", "known_error": "On oxides and halides with a U in our tests, it missed measured formation enthalpies by 0.03 eV per atom and volumes by 1% on average. Its competing phases and elements may have used one too. Put on one zero, their energies agreed within 0.13 meV per atom in nine of ten, but about one magnetic run in fifty ended in another state."}, "notes": ["A learned potential took the relaxation's first steps, and DFT finished it. No distortion of lower symmetry was looked for, except any that an order of spins or orbitals brings, so the crystal may be unstable against one.", "The hull is built from a list of measured and predicted phases of these elements, in the same method. Most of those were relaxed by a learned potential and then loosely by DFT, which in a few left the potential's cell as it was.", "The energies of the metals with a U, and of O₂, F₂ and Cl₂, each have a shift that is fitted to measured formation enthalpies.", "A label such as Nb1 counts that element's sites, in the structure's order.", "The formation energy is relative to Mn's fitted energy, bcc Nb, black P (measured enthalpies usually start from red P or else from white P, which lies higher) and O₂'s fitted energy.", "In our tests on oxides, the gap in r²SCAN with a U missed measured ones by 0.5 eV on average, and was about as often too wide as too narrow.", "r²SCAN+U can choose the wrong magnetic order, or give one to a crystal that really has none.", "With a U, an order of the d orbitals can distort a crystal far more than it really does."], "caution": "Some of these results are doubtful; see the notes after them.", "values": {"formation_energy_eV_per_atom": -2.644, "energy_above_hull_meV_per_atom": 0, "band_gap_eV": 1.39, "gap_is_direct": false, "least_direct_gap_eV": 1.45, "density_g_per_cm3": 3.14, "volume_Å3_per_atom": 14.04, "magnetic_order": "ferromagnetic", "kind_of_order_is_decided_in_this_method": false, "net_moment_μB_per_formula_unit": 4.0, "dimensions_of_bonding": 3, "is_polar": true, "nearest_neighbours_Å": {"P–O": 1.48, "Mn–O": 1.9, "Nb–O": 1.93}, "neighbours": {"Mn": "6 O at 1.90 to 2.04 Å [MnO₆ octahedron]", "Nb1, Nb2 and Nb3": "6 O at 1.93 to 2.01 Å [NbO₆ octahedron, angles 86 to 94°]", "P1, P2, P3, P4, P5 and P6": "4 O at 1.48 to 1.56 Å", "O1, O2, O8, O17, O23 and O24": "1 P at 1.48 to 1.51 Å and 1 Mn at 1.90 to 2.04 Å (P–O–Mn 144 to 148°)", "O3, O4, O5, O6, O7, O9, O10, O11, O12, O13, O14, O15, O16, O18, O19, O20, O21 and O22": "1 P at 1.53 to 1.56 Å and 1 Nb at 1.93 to 2.01 Å (P–O–Nb 150 to 162°)"}, "lowest_mixture_of_other_formulas": [{"formula": "NbO(PO4)", "space_group": "P2_1/c", "share_of_atoms": 0.618, "formation_energy_eV_per_atom": -2.8, "structure_is_from": "the Materials Project"}, {"formula": "MnP3O9", "space_group": "Pccn", "share_of_atoms": 0.382, "formation_energy_eV_per_atom": -2.347, "structure_is_from": "the Materials Project"}], "energy_above_that_mixture_meV_per_atom": -17}, "structure": {"cell": {"a": 8.58, "b": 8.626, "c": 8.874, "alpha": 90.77, "beta": 118.07, "gamma": 119.61}, "sites": [["Mn", "1a", 0, 0, 0], ["Nb", "1a", 0.4242, 0.7113, 0.1406], ["Nb", "1a", 0.4297, 0.2137, 0.6488], ["Nb", "1a", 0.9934, 0.4965, 0.4933], ["P", "1a", 0.2044, 0.8231, 0.3159], ["P", "1a", 0.2052, 0.89, 0.8239], ["P", "1a", 0.488, 0.3802, 0.3121], ["P", "1a", 0.4962, 0.6112, 0.8166], ["P", "1a", 0.9314, 0.1048, 0.309], ["P", "1a", 0.9306, 0.3211, 0.8225], ["O", "1a", 0.0431, 0.8922, 0.847], ["O", "1a", 0.0477, 0.841, 0.1594], ["O", "1a", 0.0811, 0.6387, 0.3489], ["O", "1a", 0.0855, 0.729, 0.6525], ["O", "1a", 0.1148, 0.5042, 0.9843], ["O", "1a", 0.1264, 0.1361, 0.4817], ["O", "1a", 0.285, 0.5591, 0.6463], ["O", "1a", 0.3187, 0.2072, 0.1517], ["O", "1a", 0.3443, 0.0738, 0.7972], ["O", "1a", 0.3451, 0.9858, 0.4925], ["O", "1a", 0.3604, 0.864, 0.9841], ["O", "1a", 0.3639, 0.8117, 0.2875], ["O", "1a", 0.4682, 0.6111, 0.9764], ["O", "1a", 0.4705, 0.55, 0.2837], ["O", "1a", 0.4941, 0.3523, 0.4853], ["O", "1a", 0.5109, 0.4418, 0.7918], ["O", "1a", 0.6808, 0.7918, 0.8428], ["O", "1a", 0.7093, 0.4441, 0.349], ["O", "1a", 0.7195, 0.2787, 0.7965], ["O", "1a", 0.73, 0.9197, 0.2748], ["O", "1a", 0.9067, 0.2647, 0.3438], ["O", "1a", 0.921, 0.365, 0.6512], ["O", "1a", 0.9516, 0.1076, 0.1487], ["O", "1a", 0.952, 0.1609, 0.8419]], "relaxed_in": "r²SCAN+U (U = 1.7 eV on Mn)", "before_relaxation": {"source": "a calculated one from the Materials Project", "space_group": "R3", "cell": {"a": 8.642, "c": 22.175}, "sites": [["Mn", "3a", 0, 0, 0], ["Nb", "3a", 0, 0, 0.2178], ["Nb", "3a", 0, 0, 0.4977], ["Nb", "3a", 0, 0, 0.7148], ["P", "9b", 0.0047, 0.2793, 0.1045], ["P", "9b", 0.008, 0.7181, 0.6077], ["O", "9b", 0.0073, 0.8157, 0.2669], ["O", "9b", 0.0095, 0.8191, 0.5505], ["O", "9b", 0.0531, 0.2141, 0.7622], ["O", "9b", 0.0574, 0.21, 0.0513], ["O", "9b", 0.1496, 0.4753, 0.1147], ["O", "9b", 0.1567, 0.4745, 0.8296], ["O", "9b", 0.1735, 0.7106, 0.3278], ["O", "9b", 0.1833, 0.7267, 0.6149]]}}, "notes_on_the_results": {"notes": ["The crystal's relaxation began in space group R3 with 34 atoms in the primitive cell, and didn't keep that symmetry.", "No other structure of this formula was found to lie lower.", "The magnetic order is undecided, since the lowest states are too close to rank with confidence. The spins lie 8.6 Å or more apart and hardly couple, so they would be paramagnetic at all but the lowest temperatures.", "The gap depends on the order: in r²SCAN+U and on the same k-points, another state, with opposed spins and no net moment, has a gap that is 0.09 eV wider.", "Occupations of the d shells' natural orbitals, out of 1 for each spin, with U = 1.7 eV on Mn: Mn, majority 0.99 × 4, 0.36 and minority 0.21, 0.14, 0.07 × 2, 0.05.", "The electrons with a U may settle in several states, and this is the lowest that a search found in this cell. The orbitals with a U have less symmetry than the starting structure, and the atoms were free to follow.", "The band gap is indirect, from the zone-boundary point k = (0, 0, 0.5) to Γ. Both edges of the gap belong to the majority spin. The least direct gap within one spin lies at a point near k = (0.25, −0.16, 0.17). Here k is in the reciprocal axes of the conventional cell."]}, "run_times": {"relaxation_and_ground_state": ["The learned potential PET-OMat, first guess at the structure, which DFT may not use (34 atoms): 10 s on 4 vCPUs (Intel Xeon).", "r²SCAN+U single point (34 atoms, 25 k-points, spin-polarised): 24 s on 16 vCPUs (AMD EPYC).", "r²SCAN+U search for the lowest filling of the orbitals, 3 runs (34 atoms, spin-polarised, light settings): from 37 s (8 k-points) to 8.5 min (9 k-points) on 4 vCPUs (AMD EPYC), summing to 10 min.", "r²SCAN+U single point, 20 runs (spin-polarised): from 22 s (34 atoms, 24 k-points, light settings) to 3.4 min (68 atoms, 60 k-points) on 16 vCPUs, summing to 14 min.", "r²SCAN+U relaxation, 5 runs (34 atoms, spin-polarised): from 85 s (3×3×3 k-mesh, 8 steps) to 2.1 min (50 k-points, 8 steps) on 16 vCPUs (AMD EPYC), summing to 8.9 min.", "r²SCAN+U single point with band energies, 3 runs (34 atoms, 120 k-points, spin-polarised): from 1.7 min (bands at 15 k-points) to 3.1 min (bands at 121 k-points) on 16 vCPUs (AMD EPYC), summing to 7.7 min.", "Together these used 8.9 vCPU-hours."]}}